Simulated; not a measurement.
{"formula": "CsBeCl3", "space_group": "C2/m", "property": "effective masses", "method": {"name": "r²SCAN+rVV10 without spin–orbit coupling or phonons, as the bare bands' conductivity masses, averaged over each edge's carriers at 300 K", "program": "The DFT code and BoltzTraP2 26.3.1", "known_error": "We have no test on bands as narrow as its holes', whose masses depend strongly on the functional, and whose real carriers often hop as small polarons, while in our tests the electrons' masses of 12 semiconductors were 8% off HSE06's."}, "notes": ["A carrier's mass is the harmonic mean over directions.", "The distance to the next band is the least at one k-point, among the states within 0.1 eV of the edge.", "Coordinates of k are in the reciprocal axes of the conventional cell.", "The remaining notes are on the crystal's structure and ground state.", "The gap of a halide in r²SCAN+rVV10 is typically 25 to 35% too narrow, by our tests."], "values": {"electron_mass_mₑ": 0.46, "electron_masses_by_direction_mₑ": {"at 13° from [101]": 0.43, "along b": 0.46, "at 24° from [10−1]": 0.51}, "electron_density_of_states_mass_mₑ": 0.44, "effective_density_of_conduction_states_at_300_K_per_cm3": 7.4e+18, "conduction_bottom_at": "Γ", "distance_to_the_next_conduction_band_eV": 0.21, "hole_mass_mₑ": 6.0, "hole_masses_by_direction_mₑ": {"along b": 3.7, "at 9° from the normal to the ab plane": 5.3, "at 9° from a": 22}, "hole_density_of_states_mass_mₑ": 13, "effective_density_of_valence_states_at_300_K_per_cm3": 1.2e+21, "valence_top_at": "near k = (0.17, 0.5, 0.46)", "distance_to_the_next_valence_band_eV": 0.0}, "structure": {"cell": {"a": 11.082, "b": 8.97, "c": 5.521, "beta": 89.58}, "sites": [["Cs", "4i", 0.1764, 0, 0.7124], ["Be", "4g", 0, 0.3457, 0], ["Cl", "4i", 0.3976, 0, 0.1962], ["Cl", "8j", 0.1021, 0.2233, 0.2152]], "relaxed_in": "r²SCAN+rVV10", "starting_structure": "a calculated one from the Open Quantum Materials Database"}, "ground_state": {"method": "r²SCAN+rVV10", "program": "dft", "energy_above_hull_meV_per_atom": 0, "magnetic_order": "none"}, "notes_on_the_results": {"notes": ["The remaining notes are on the crystal's structure and ground state.", "An estimate puts this formula's other structure higher. It rests on a stored DFT result in the DFT code's r²SCAN, shifted by a fit to the scale of the DFT code's r²SCAN+rVV10. Only the shift depends on a structure that a learned potential relaxed."]}, "run_times": {"this_property": ["r²SCAN+rVV10 single point with band energies, 5 runs (10 atoms, 30 k-points): from 4 s (bands at 60 k-points) to 24 s (bands at 320 k-points) on 16 vCPUs, summing to 53 s.", "r²SCAN+rVV10 single point with band energies, 2 runs (10 atoms, 30 k-points): 8 s (bands at 1 k-point) and 21 s (bands at 46 k-points) on 4 vCPUs (Intel Xeon).", "BoltzTraP2, band interpolation and Boltzmann transport (10 atoms, 10 bands, 616 irreducible k-points): 27 s on 4 vCPUs (Intel Xeon).", "Together these used 18 vCPU-minutes."]}}